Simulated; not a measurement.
{"formula": "Cs2Cu2PuO6", "space_group": "C2/m", "property": "relaxed structure and formation energy", "method": {"name": "r²SCAN+U (U = 3 eV on Cu)", "program": "dft", "known_error": "On oxides, oxysalts and halides of mono- and divalent Cu in our tests, each left out of the fit of its elements' energies, it missed measured formation enthalpies by 0.02 eV per atom on average."}, "notes": ["A learned potential took the relaxation's first steps, and DFT finished it. No distortion of lower symmetry was looked for, except any that an order of spins or orbitals brings, so the crystal may be unstable against one.", "The values with spin–orbit coupling rest on a further run, with no atom moved and the spins started along c. All the others leave it out. With Pa to Cm we haven't tested the coupling's effect on the formation energy against measurement, and it can differ much between functionals and between programs.", "The hull is built from a list of measured and predicted phases of these elements, in the same method. Most of those were relaxed by a learned potential and then loosely by DFT, which in a few left the potential's cell as it was.", "The energies of the metals with a U, and of O₂, F₂ and Cl₂, each have a shift that is fitted to measured formation enthalpies.", "The density takes Pu's mass number as 244.", "A label such as O1 counts that element's sites, in the structure's order.", "The formation energy is relative to bcc Cs, Cu's fitted energy, distorted δ-Pu (not its usual form, antiferromagnetic in r²SCAN, unlike the real metal) and O₂'s fitted energy.", "Our list of phases has no other structure of this formula, so none was compared.", "A partly filled 5f shell has several states in r²SCAN, and a calculation can end in one that is up to 0.1 eV per atom above the lowest, with another gap and another ranking of the magnetic orders.", "The moments on plutonium are the spins alone, without the orbital moment, which opposes the spin and is usually as large or larger. The real moments on plutonium, and their order, may be quite different, or they may vanish.", "Plutonium has no stable isotope, so this crystal is radioactive.", "r²SCAN+U can choose the wrong magnetic order, or give one to a crystal that really has none.", "With a U, an order of the d orbitals can distort a crystal far more than it really does."], "caution": "Some of these results are doubtful; see the notes after them.", "structure": {"cell": {"a": 10.252, "b": 6.153, "c": 7.039, "beta": 117.55}, "sites": [["Cs", "4i", 0.2136, 0, 0.6403], ["Cu", "4i", 0.4037, 0, 0.1846], ["Pu", "2a", 0, 0, 0], ["O", "4i", 0.2198, 0, 0.1837], ["O", "8j", 0.014, 0.2276, 0.8006]], "relaxed_in": "r²SCAN+U (U = 3 eV on Cu)", "before_relaxation": {"source": "a calculated one from the Alexandria database", "space_group": "R-3m", "cell": {"a": 6.079, "c": 19.071}, "sites": [["Cs", "6c", 0, 0, 0.2138], ["Cu", "6c", 0, 0, 0.3969], ["Pu", "3a", 0, 0, 0], ["O", "18h", 0.1565, 0.8435, 0.0646]]}}, "values": {"formation_energy_eV_per_atom": -1.777, "energy_above_hull_meV_per_atom": 135, "band_gap_eV": 0.0, "states_at_fermi_level_per_eV_per_atom": 0.04, "unenhanced_sommerfeld_coefficient_mJ_per_K2_per_mol_of_atoms": 0.1, "density_g_per_cm3": 6.18, "volume_Å3_per_atom": 17.9, "magnetic_order": "ferrimagnetic", "kind_of_order_is_decided_in_this_method": false, "net_moment_μB_per_formula_unit": 0.0, "formation_energy_with_spin_orbit_eV_per_atom": -1.831, "band_gap_with_spin_orbit_eV": 0.0, "states_at_fermi_level_with_spin_orbit_per_eV_per_atom": 0.05, "dimensions_of_bonding": 3, "is_polar": false, "nearest_neighbours_Å": {"Cu–O": 1.86, "Pu–O": 2.01, "Cs–O": 3.09}, "neighbours": {"Cs": "9 O at 3.09 to 3.27 Å [1 more O at 3.80 Å]", "Cu": "3 O (2 at 1.86 and 1 at 1.88 Å) [CuO₃ trigonal plane]", "Pu": "6 O (2 at 2.01 and 4 at 2.03 Å) [PuO₆ octahedron]", "O1": "1 Cu at 1.88 Å, 1 Pu at 2.01 Å and 3 Cs (1 at 3.24 and 2 at 3.27 Å)", "O2": "1 Cu at 1.86 Å, 1 Pu at 2.03 Å and 3 Cs (1 at 3.09 and 2 at 3.22 Å)"}, "shortest_distances_of_other_pairs_Å": {"Cs–Cu": 3.4, "Cu–Pu": 3.65, "Cs–Cs": 3.88, "Cu–Cu": 3.92, "Cs–Pu": 4.0}, "lowest_mixture_of_other_formulas": [{"formula": "Cs2PuO4", "space_group": "I4/mmm", "share_of_atoms": 0.636, "formation_energy_eV_per_atom": -2.539, "structure_is_from": "the Materials Project"}, {"formula": "CuO", "space_group": "C2/c", "share_of_atoms": 0.364, "formation_energy_eV_per_atom": -0.813, "structure_is_from": "the Materials Project"}], "energy_above_that_mixture_meV_per_atom": 135}, "notes_on_the_results": {"notes": ["The states at the Fermi level are averaged over about 0.1 eV. Its bands overlap so little that this average may be what gives it most of them, so they and the Sommerfeld coefficient are only rough.", "Another order lies about as low in the rougher runs, and the net moment is small, so the kind of order isn't decided.", "The crystal's relaxation began in space group R-3m with 11 atoms in the primitive cell, and didn't keep that symmetry.", "Through its 3 O, Cu shares corners with 3 Pu. Through its 6 O, Pu shares corners with 6 Cu. That count leaves out Cs.", "Occupations of the d shells' natural orbitals, out of 1 for each spin, with U = 3 eV on Cu: Cu, majority 1.00, 0.99, 0.98 × 2, 0.97 and minority 0.99 × 2, 0.97, 0.96, 0.66.", "The electrons with a U may settle in several states, and this is the lowest that a search found in this cell. The orbitals with a U have less symmetry than the starting structure, and the atoms were free to follow.", "Any gap is under 0.05 eV, as the valence and conduction bands touch or nearly do. r²SCAN puts the filled 5f levels of plutonium too high and the empty ones too low, which can close a gap, and then makes its magnetic order unreliable.", "With spin–orbit coupling any gap is at most 0.05 eV.", "The crystal comes out as a metal with its U, which suits insulators: a U favours moments, and an order of charges or orbitals that would open a gap can be missed."]}, "run_times": {"relaxation_and_ground_state": ["The learned potential PET-OMat, first guess at the structure, which DFT may not use (11 atoms): 6 s on 4 vCPUs (AMD EPYC).", "r²SCAN+U single point, 18 runs (11 atoms): from 10 s (30 k-points, spin-polarised, light settings) to 1.7 min (4×4×4 k-mesh, spin-polarised) on 4 vCPUs, summing to 13 min.", "r²SCAN+U single point, 32 runs (spin-polarised): from 17 s (11 atoms, 96 k-points, light settings) to 6.3 min (22 atoms, 240 k-points) on 16 vCPUs (Intel Xeon), summing to 36 min.", "r²SCAN+U search for the lowest filling of the orbitals, 4 runs (11 atoms, 16 k-points, spin-polarised, light settings): 17 s to 2.7 min each on 4 vCPUs (Intel Xeon), summing to 4.4 min.", "r²SCAN+U relaxation, 7 runs (spin-polarised): from 49 s (11 atoms, 192 k-points, 2 steps) to 33 min (22 atoms, 50 k-points, 11 steps) on 16 vCPUs (Intel Xeon), summing to 47 min.", "r²SCAN+U single point with band energies, 5 runs (11 atoms, 480 k-points, spin-polarised): from 48 s (bands at 50 k-points) to 1.8 min (bands at 336 k-points) on 16 vCPUs (Intel Xeon), summing to 6.0 min.", "r²SCAN+U single point with density of states (11 atoms, 100 k-points, 800-point k-mesh for the density of states, spin-polarised): 30 s on 16 vCPUs (Intel Xeon).", "r²SCAN+U+SOC single point with density of states (11 atoms, 100 k-points, 800-point k-mesh for the density of states): 4.9 min on 16 vCPUs (Intel Xeon).", "r²SCAN+U+SOC single point with band energies (11 atoms, 100 k-points, bands at 18 k-points): 2.2 min on 16 vCPUs (Intel Xeon).", "Together these used 27 vCPU-hours."]}}